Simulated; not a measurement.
{"series": "Responses to fields and strains: Wurtzites with 4 Y on cation sites, in a cell of 48 formula units, as a film at 0% strain", "what_changes": "the host", "about": "These values are gathered from the members' own records, and the series may have further members that aren't given here. A pair of members is compared in the methods that have both. The methods disagree on it if two put it in opposite orders, each by more than any stated margin, and it's otherwise too close to tell if one is within that margin. Signs are counted likewise. A percentage is null where the mean size is within the margin. Agreement between methods doesn't show that they're right.", "quantities": [{"quantity": "the wurtzite phase's static permittivity along c", "methods_and_checks": [{"for": ["AlN", "Al0.75Sc0.25N", "Al0.67Sc0.33N"], "about": "DFT, for one domain at 0 K, from structures that the learned potential PET-MAD proposed. Each functional has its own relaxations. Against measurements, the static permittivity of stress-free cells in r²SCAN+rVV10 had errors of −35 to +15% (9 values) in AlN and its alloys."}, {"for": ["GaN"], "about": "DFT, for one domain at 0 K, from structures that the learned potential PET-MAD proposed. Each functional has its own relaxations. Against measurements, the static permittivity of stress-free cells in r²SCAN+rVV10 had errors of +0 to +1% (2 values) in GaN."}], "members": [{"member": "AlN", "r²SCAN+rVV10": 10.26, "r²SCAN": 10.29, "PBEsol": 10.96, "LDA": 10.69}, {"member": "GaN", "r²SCAN+rVV10": 11.57, "r²SCAN": 11.67, "PBEsol": 12.26, "LDA": 11.78}, {"member": "Al0.75Sc0.25N", "r²SCAN+rVV10": 13.29, "r²SCAN": 13.32, "PBEsol": 14.24, "LDA": 14.0}, {"member": "Al0.67Sc0.33N", "r²SCAN+rVV10": 13.94, "r²SCAN": 13.94, "PBEsol": 15.07, "LDA": 14.87}], "agreement": {"margin": 0.05, "all methods": {"on_each_member's_sign": {"agree": 4, "disagree": 0}, "on_each_pair's_order": {"agree": 6, "disagree": 0}}, "r²SCAN against r²SCAN+rVV10": {"on_each_member's_sign": {"agree": 4, "disagree": 0}, "on_each_pair's_order": {"agree": 6, "disagree": 0}, "mean_difference": 0.04, "mean_absolute_difference_as_percent_of_the_mean_size": 0.3, "mean_absolute_difference_in_changes_between_members_as_percent_of_their_mean_size": 2.4}, "PBEsol against r²SCAN+rVV10": {"on_each_member's_sign": {"agree": 4, "disagree": 0}, "on_each_pair's_order": {"agree": 6, "disagree": 0}, "mean_difference": 0.868, "mean_absolute_difference_as_percent_of_the_mean_size": 7.1, "mean_absolute_difference_in_changes_between_members_as_percent_of_their_mean_size": 12.3}, "LDA against r²SCAN+rVV10": {"on_each_member's_sign": {"agree": 4, "disagree": 0}, "on_each_pair's_order": {"agree": 6, "disagree": 0}, "mean_difference": 0.57, "mean_absolute_difference_as_percent_of_the_mean_size": 4.6, "mean_absolute_difference_in_changes_between_members_as_percent_of_their_mean_size": 19.1}}}, {"quantity": "the wurtzite phase's e33, in C/m²", "methods_and_checks": [{"for": ["AlN", "Al0.75Sc0.25N", "Al0.67Sc0.33N"], "about": "DFT, for one domain at 0 K, from structures that the learned potential PET-MAD proposed. Each functional has its own relaxations. Against measurements, the constants e of stress-free cells in r²SCAN+rVV10 had errors of −13 to +24% (14 values) in AlN and its alloys."}, {"for": ["GaN"], "about": "DFT, for one domain at 0 K, from structures that the learned potential PET-MAD proposed. Each functional has its own relaxations. This quantity wasn't checked against measurements in GaN."}], "members": [{"member": "AlN", "r²SCAN+rVV10": 1.71, "r²SCAN": 1.66, "PBEsol": 1.8, "LDA": 1.87}, {"member": "GaN", "r²SCAN+rVV10": 1.13, "r²SCAN": 1.06, "PBEsol": 1.1, "LDA": 1.18}, {"member": "Al0.75Sc0.25N", "r²SCAN+rVV10": 2.38, "r²SCAN": 2.31, "PBEsol": 2.53, "LDA": 2.65}, {"member": "Al0.67Sc0.33N", "r²SCAN+rVV10": 2.6, "r²SCAN": 2.51, "PBEsol": 2.8, "LDA": 2.94}], "agreement": {"margin": 0.015, "all methods": {"on_each_member's_sign": {"agree": 4, "disagree": 0}, "on_each_pair's_order": {"agree": 6, "disagree": 0}}, "r²SCAN against r²SCAN+rVV10": {"on_each_member's_sign": {"agree": 4, "disagree": 0}, "on_each_pair's_order": {"agree": 6, "disagree": 0}, "mean_difference": -0.07, "mean_absolute_difference_as_percent_of_the_mean_size": 3.6, "mean_absolute_difference_in_changes_between_members_as_percent_of_their_mean_size": 2.4}, "PBEsol against r²SCAN+rVV10": {"on_each_member's_sign": {"agree": 4, "disagree": 0}, "on_each_pair's_order": {"agree": 6, "disagree": 0}, "mean_difference": 0.102, "mean_absolute_difference_as_percent_of_the_mean_size": 6.0, "mean_absolute_difference_in_changes_between_members_as_percent_of_their_mean_size": 14.8}, "LDA against r²SCAN+rVV10": {"on_each_member's_sign": {"agree": 4, "disagree": 0}, "on_each_pair's_order": {"agree": 6, "disagree": 0}, "mean_difference": 0.205, "mean_absolute_difference_as_percent_of_the_mean_size": 10.5, "mean_absolute_difference_in_changes_between_members_as_percent_of_their_mean_size": 19.3}}}, {"quantity": "the wurtzite phase's d33 with its plane clamped, in pm/V", "methods_and_checks": [{"for": ["AlN", "Al0.75Sc0.25N", "Al0.67Sc0.33N"], "about": "DFT, for one domain at 0 K, from structures that the learned potential PET-MAD proposed. Each functional has its own relaxations. Against measurements, the constants d of stress-free cells in r²SCAN+rVV10 had errors of −22 to +28% (9 values) in AlN and its alloys."}, {"for": ["GaN"], "about": "DFT, for one domain at 0 K, from structures that the learned potential PET-MAD proposed. Each functional has its own relaxations. This quantity wasn't checked against measurements in GaN."}], "members": [{"member": "AlN", "r²SCAN+rVV10": 5.2, "r²SCAN": 5.06, "PBEsol": 5.99, "LDA": 5.94}, {"member": "GaN", "r²SCAN+rVV10": 3.39, "r²SCAN": 3.23, "PBEsol": 3.51, "LDA": 3.52}, {"member": "Al0.75Sc0.25N", "r²SCAN+rVV10": 10.6, "r²SCAN": 10.25, "PBEsol": 12.61, "LDA": 12.75}, {"member": "Al0.67Sc0.33N", "r²SCAN+rVV10": 13.34, "r²SCAN": 12.73, "PBEsol": 16.28, "LDA": 16.73}], "agreement": {"margin": 0.05, "all methods": {"on_each_member's_sign": {"agree": 4, "disagree": 0}, "on_each_pair's_order": {"agree": 6, "disagree": 0}}, "r²SCAN against r²SCAN+rVV10": {"on_each_member's_sign": {"agree": 4, "disagree": 0}, "on_each_pair's_order": {"agree": 6, "disagree": 0}, "mean_difference": -0.315, "mean_absolute_difference_as_percent_of_the_mean_size": 3.9, "mean_absolute_difference_in_changes_between_members_as_percent_of_their_mean_size": 4.5}, "PBEsol against r²SCAN+rVV10": {"on_each_member's_sign": {"agree": 4, "disagree": 0}, "on_each_pair's_order": {"agree": 6, "disagree": 0}, "mean_difference": 1.47, "mean_absolute_difference_as_percent_of_the_mean_size": 18.0, "mean_absolute_difference_in_changes_between_members_as_percent_of_their_mean_size": 27.5}, "LDA against r²SCAN+rVV10": {"on_each_member's_sign": {"agree": 4, "disagree": 0}, "on_each_pair's_order": {"agree": 6, "disagree": 0}, "mean_difference": 1.6, "mean_absolute_difference_as_percent_of_the_mean_size": 19.7, "mean_absolute_difference_in_changes_between_members_as_percent_of_their_mean_size": 31.7}}}, {"quantity": "the wurtzite phase's thickness coupling kt², in %", "methods_and_checks": [{"for": ["AlN", "Al0.75Sc0.25N", "Al0.67Sc0.33N"], "about": "DFT, for one domain at 0 K, from structures that the learned potential PET-MAD proposed. Each functional has its own relaxations. Against measurements, the coupling of stress-free cells in r²SCAN+rVV10 had errors of −4 to +94% (7 values) in AlN and its alloys."}, {"for": ["GaN"], "about": "DFT, for one domain at 0 K, from structures that the learned potential PET-MAD proposed. Each functional has its own relaxations. This quantity wasn't checked against measurements in GaN."}], "members": [{"member": "AlN", "r²SCAN+rVV10": 8.9, "r²SCAN": 8.4, "PBEsol": 10.0, "LDA": 10.5}, {"member": "GaN", "r²SCAN+rVV10": 3.6, "r²SCAN": 3.2, "PBEsol": 3.4, "LDA": 3.8}, {"member": "Al0.75Sc0.25N", "r²SCAN+rVV10": 17.6, "r²SCAN": 16.7, "PBEsol": 20.2, "LDA": 21.4}, {"member": "Al0.67Sc0.33N", "r²SCAN+rVV10": 21.9, "r²SCAN": 20.5, "PBEsol": 25.4, "LDA": 27.2}], "agreement": {"margin": 0.15, "all methods": {"on_each_member's_sign": {"agree": 4, "disagree": 0}, "on_each_pair's_order": {"agree": 6, "disagree": 0}}, "r²SCAN against r²SCAN+rVV10": {"on_each_member's_sign": {"agree": 4, "disagree": 0}, "on_each_pair's_order": {"agree": 6, "disagree": 0}, "mean_difference": -0.8, "mean_absolute_difference_as_percent_of_the_mean_size": 6.2, "mean_absolute_difference_in_changes_between_members_as_percent_of_their_mean_size": 5.3}, "PBEsol against r²SCAN+rVV10": {"on_each_member's_sign": {"agree": 4, "disagree": 0}, "on_each_pair's_order": {"agree": 6, "disagree": 0}, "mean_difference": 1.75, "mean_absolute_difference_as_percent_of_the_mean_size": 14.2, "mean_absolute_difference_in_changes_between_members_as_percent_of_their_mean_size": 19.8}, "LDA against r²SCAN+rVV10": {"on_each_member's_sign": {"agree": 4, "disagree": 0}, "on_each_pair's_order": {"agree": 6, "disagree": 0}, "mean_difference": 2.72, "mean_absolute_difference_as_percent_of_the_mean_size": 21.0, "mean_absolute_difference_in_changes_between_members_as_percent_of_their_mean_size": 27.5}}}, {"quantity": "the wurtzite phase's C33, in GPa", "methods_and_checks": [{"for": ["AlN", "Al0.75Sc0.25N", "Al0.67Sc0.33N"], "about": "DFT, for one domain at 0 K, from structures that the learned potential PET-MAD proposed. Each functional has its own relaxations. Against measurements, the stiffness of stress-free cells in r²SCAN+rVV10 had errors of −16 to +14% (19 values) in AlN and its alloys."}, {"for": ["GaN"], "about": "DFT, for one domain at 0 K, from structures that the learned potential PET-MAD proposed. Each functional has its own relaxations. Against measurements, the stiffness of stress-free cells in r²SCAN+rVV10 had errors of −2 to +5% (5 values) in GaN."}], "members": [{"member": "AlN", "r²SCAN+rVV10": 329.0, "r²SCAN": 328.0, "PBEsol": 301.0, "LDA": 315.0}, {"member": "GaN", "r²SCAN+rVV10": 333.0, "r²SCAN": 329.0, "PBEsol": 313.0, "LDA": 334.0}, {"member": "Al0.75Sc0.25N", "r²SCAN+rVV10": 224.0, "r²SCAN": 225.0, "PBEsol": 201.0, "LDA": 208.0}, {"member": "Al0.67Sc0.33N", "r²SCAN+rVV10": 195.0, "r²SCAN": 197.0, "PBEsol": 172.0, "LDA": 176.0}], "agreement": {"margin": 1.5, "all methods": {"on_each_member's_sign": {"agree": 4, "disagree": 0}, "on_each_pair's_order": {"agree": 5, "disagree": 0, "too_close_to_tell": 1}}, "r²SCAN against r²SCAN+rVV10": {"on_each_member's_sign": {"agree": 4, "disagree": 0}, "on_each_pair's_order": {"agree": 5, "disagree": 0, "too_close_to_tell": 1}, "mean_difference": -0.5, "mean_absolute_difference_as_percent_of_the_mean_size": 0.7, "mean_absolute_difference_in_changes_between_members_as_percent_of_their_mean_size": 3.9}, "PBEsol against r²SCAN+rVV10": {"on_each_member's_sign": {"agree": 4, "disagree": 0}, "on_each_pair's_order": {"agree": 6, "disagree": 0}, "mean_difference": -23.5, "mean_absolute_difference_as_percent_of_the_mean_size": 8.7, "mean_absolute_difference_in_changes_between_members_as_percent_of_their_mean_size": 4.6}, "LDA against r²SCAN+rVV10": {"on_each_member's_sign": {"agree": 4, "disagree": 0}, "on_each_pair's_order": {"agree": 6, "disagree": 0}, "mean_difference": -12.0, "mean_absolute_difference_as_percent_of_the_mean_size": 4.6, "mean_absolute_difference_in_changes_between_members_as_percent_of_their_mean_size": 11.9}}}]}